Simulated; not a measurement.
{"formula": "Ti5Pt4Au", "space_group": "P4/mmm", "property": "altermagnetism and spin splitting", "method": {"name": "r²SCAN", "program": "dft", "known_error": "Its classing of a given order agreed with a second analysis for all 137 antiferromagnets in our tests, so it is as sure as the calculated order and structure."}, "notes": ["In the calculated order, spins are parallel out to 2.83 Å, and opposed in all of the Ti2–Ti3 pairs at 3.84 Å and in all of the Ti1–Ti2 pairs at 3.86 Å. An element's sites are numbered as they come in the structure. The real crystal's pattern can be another.", "The values leave out spin–orbit coupling.", "The remaining notes are on the crystal's structure and ground state.", "r²SCAN can give a metal moments that are too large, or that the real one lacks, and can choose the wrong order."], "caution": "The crystal's structure or ground state is in some doubt; see the notes after the results.", "structure": {"cell": {"a": 2.829, "c": 19.555}, "sites": [["Ti", "1a", 0, 0, 0], ["Ti", "2g", 0, 0, 0.1975], ["Ti", "2g", 0, 0, 0.3941], ["Pt", "2h", 0.5, 0.5, 0.0985], ["Pt", "2h", 0.5, 0.5, 0.2964], ["Au", "1d", 0.5, 0.5, 0.5]], "relaxed_in": "r²SCAN", "starting_structure": "a calculated one from the Alexandria database"}, "values": {"is_altermagnet": false, "largest_spin_moment_within_a_sphere_μB": 0.7}, "ground_state": {"method": "r²SCAN", "program": "dft", "energy_above_hull_meV_per_atom": 27, "magnetic_order": "antiferromagnetic", "kind_of_order_is_decided_in_this_method": false}, "notes_on_the_results": {"notes": ["It isn't an altermagnet, since a translation takes one spin's atoms to the other's, which makes the two spins' bands the same at every k-point. None of the orders that were searched is one.", "The remaining notes are on the crystal's structure and ground state.", "The magnetic order is undecided, since the lowest states are too close to rank with confidence."]}}